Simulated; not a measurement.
{"formula": "Sc5GeTe4", "space_group": "I4/m", "property": "Raman spectrum", "method": {"name": "harmonic modes at Γ, from force constants by perturbation theory in r²SCAN", "program": "The DFT code, with our own scripts for the modes and their symmetries", "known_error": "In our tests on 8 metals, half of 23 measured Raman lines were met within 2.1%, but three were 13 to 15% off."}, "notes": ["Only a few kinds of bond are examined in naming a mode's motion, so it may also stretch others.", "The lines' areas aren't calculated.", "The k-points can move a metal's low modes far: in our tests a denser mesh raised one by half in one metal, and made a large imaginary one real in another.", "The values leave out spin–orbit coupling."], "caution": "Some of these results are doubtful; see the notes after them.", "structure": {"cell": {"a": 9.238, "c": 5.797}, "sites": [["Sc", "2a", 0, 0, 0], ["Sc", "8h", 0.2298, 0.4061, 0], ["Ge", "2b", 0, 0, 0.5], ["Te", "8h", 0.0932, 0.695, 0]], "relaxed_in": "r²SCAN", "starting_structure": "a calculated one from the Alexandria database"}, "values": {"lines_allowed_by_symmetry": 10, "strongest_line_cm-1": null, "strongest_line_percent_of_area": null, "strongest_line_efficiency_1e-9_per_cm_per_sr": null, "total_efficiency_1e-9_per_cm_per_sr": null, "lines": [{"frequency_cm-1": 67, "symmetry": "Eg", "kinetic_energy_and_motion": "Te 72%, Sc 28%"}, {"frequency_cm-1": 82, "symmetry": "Bg", "kinetic_energy_and_motion": "Te 75%, Sc 25%"}, {"frequency_cm-1": 88, "symmetry": "Ag", "kinetic_energy_and_motion": "Te 77%, Sc 23%"}, {"frequency_cm-1": 112, "symmetry": "Bg", "kinetic_energy_and_motion": "Te 95%"}, {"frequency_cm-1": 116, "symmetry": "Ag", "kinetic_energy_and_motion": "Te 94%"}, {"frequency_cm-1": 174, "symmetry": "Ag", "kinetic_energy_and_motion": "Sc 76%, Te 24%"}, {"frequency_cm-1": 182, "symmetry": "Bg", "kinetic_energy_and_motion": "Sc 84%, Te 16%"}, {"frequency_cm-1": 192, "symmetry": "Bg", "kinetic_energy_and_motion": "Sc 86%"}, {"frequency_cm-1": 193, "symmetry": "Ag", "kinetic_energy_and_motion": "Sc 95%; stretches Sc–Ge"}, {"frequency_cm-1": 214, "symmetry": "Eg", "kinetic_energy_and_motion": "Sc 72%, Te 28%"}], "optical_modes_by_where_symmetry_allows_them": {"Raman": "4Ag + 4Bg + 2Eg", "infrared": "3Au + 5Eu", "neither Raman nor infrared": "2Bu"}}, "ground_state": {"method": "r²SCAN", "program": "dft", "energy_above_hull_meV_per_atom": 26, "magnetic_order": "none"}, "notes_on_the_results": {"notes": ["In r²SCAN the crystal has no gap, so any laser would be in resonance.", "A separate calculation of its harmonic spectrum, by frozen waves, found no imaginary mode at its own wavevectors."]}, "run_times": {"this_property": ["r²SCAN DFPT Γ-point phonons with their ground state (10 atoms, 360 k-points): 14 min on 16 vCPUs (AMD EPYC)."]}}